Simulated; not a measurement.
{"material": "amorphous Ga₀.₇Ta₀.₃O₁.₈ on GaN", "family": "amorphous insulators on GaN and silicon carbide", "design": {"channel": "GaN", "host": "Ga", "guest": "Ta", "share": 0.3, "nitrogen": 0}, "what": "one periodic stack of amorphous Ga₀.₇Ta₀.₃O₁.₈ and GaN(0001), with two interfaces", "formula": "Ga148Ta12H18N120O81", "method": "Quenched from the melt with the learned potential PET-MAD, and partly relaxed in r²SCAN with the channel's inner planes held. The barriers use this stack's line-up, HSE06 edges for the channel, and dielectric-dependent PBE0 edges for the vibrating glass. The channel is two mirrored halves, whose backs are capped with hydrogen and face each other across a gap.", "check_against_measurements": {"summary": "Barriers for holes were compared with 18 photoemission values from three groups, mostly of simple oxides on GaN. A change of insulator within one group's values was 0.63 eV off, against 1.03 eV for predicting no change, but among the metal oxides alone it was hardly better than predicting no change. Barriers for electrons failed the same check (1.6 eV off, no better than no change), and oxynitrides, the interface's own dipole and the other properties are unchecked.", "properties": {"barrier for holes": {"bar": "missed, with an error in a change of 0.63 eV, where 0.5 was allowed and predicting no change gives 1.03", "least_change_taken_as_resolved": "0.65 eV"}}, "failed": {"barrier for electrons": "an error in a change of 1.63 eV, against a bar of 0.50 and 1.60 for predicting no change"}}, "caveats": ["The hybrid's gaps of these glasses can miss those of real films by about 2 eV either way. Silica's is 9.9 eV against a measured 8.9 (Afanas'ev and Stesmans, 2000), and MgO's barriers on GaN are 2.3 eV for holes and 0.1 for electrons, against a measured 1.2 and 2.8 (Supardan and colleagues, 2019)."], "caution": "Some of these results are doubtful; see the notes after them.", "against_photoemission": "This very pair wasn't compared. In the check's Ga₂O₃ on GaN, the insulator's conduction edge over the channel's valence edge is 0.38 eV below one group's measured value, and the barrier for holes is within 0.1 eV of one group's measured value. This design may miss by another amount.", "quench_ps": 13.8, "barriers_ev": {"electrons": 1.383, "holes": 1.122}, "r2scan_gap_at_one_k_point_ev": 2.372, "largest_force_left_ev_angstrom": 0.043, "structure_from_learned_potential": {"lattice_angstrom": [[9.567, 5.524, 0.0], [-9.567, 5.524, 0.0], [0.0, 0.0, 45.434]], "sites_fractional": [["Ga", 0.0016, 0.5005, 0.6184], ["Ga", 0.1667, 0.836, 0.616], ["Ga", 0.001, 0.0001, 0.6162], ["Ga", 0.168, 0.3298, 0.6182], ["Ga", 0.3337, 0.6674, 0.6198], ["Ga", 0.3386, 0.1706, 0.6141], ["Ga", 0.5069, 0.5013, 0.6173], ["Ga", 0.6719, 0.835, 0.6159], ["Ga", 0.4988, 0.997, 0.6187], ["Ga", 0.6665, 0.3339, 0.6185], ["Ga", 0.8382, 0.6695, 0.6172], ["Ga", 0.8342, 0.1692, 0.6149], ["N", 0.1679, 0.6668, 0.6045], ["N", 0.336, 0.9993, 0.6026], ["N", 0.1682, 0.1656, 0.6025], ["N", 0.3363, 0.5013, 0.6054], ["N", 0.5005, 0.8314, 0.6043], ["N", 0.5061, 0.3377, 0.6017], ["N", 0.6708, 0.6685, 0.6027], ["N", 0.8355, 0.0031, 0.6022], ["N", 0.663, 0.1654, 0.6038], ["N", 0.8351, 0.4995, 0.6042], ["N", 0.0014, 0.8346, 0.602], ["N", 0.0043, 0.3364, 0.6033], ["Ga", 0.1671, 0.6664, 0.5609], ["Ga", 0.334, 0.9996, 0.5601], ["Ga", 0.1666, 0.1665, 0.56], ["Ga", 0.334, 0.5004, 0.5614], ["Ga", 0.4997, 0.8332, 0.5609], ["Ga", 0.5018, 0.3346, 0.5597], ["Ga", 0.6673, 0.6667, 0.5602], ["Ga", 0.8337, 0.0002, 0.5597], ["Ga", 0.6651, 0.1664, 0.5606], ["Ga", 0.8336, 0.4999, 0.5609], ["Ga", 0.9999, 0.8334, 0.5598], ["Ga", 0.0013, 0.3344, 0.5604], ["N", 0.0, 0.5, 0.5463], ["N", 0.1667, 0.8333, 0.5463], ["N", 0.0, 0.0, 0.5463], ["N", 0.1667, 0.3333, 0.5463], ["N", 0.3333, 0.6667, 0.5463], ["N", 0.3333, 0.1667, 0.5463], ["N", 0.5, 0.5, 0.5463], ["N", 0.6667, 0.8333, 0.5463], ["N", 0.5, 0.0, 0.5463], ["N", 0.6667, 0.3333, 0.5463], ["N", 0.8333, 0.6667, 0.5463], ["N", 0.8333, 0.1667, 0.5463], ["Ga", 0.0, 0.5, 0.5032], ["Ga", 0.1667, 0.8333, 0.5032], ["Ga", 0.0, 0.0, 0.5032], ["Ga", 0.1667, 0.3333, 0.5032], ["Ga", 0.3333, 0.6667, 0.5032], ["Ga", 0.3333, 0.1667, 0.5032], ["Ga", 0.5, 0.5, 0.5032], ["Ga", 0.6667, 0.8333, 0.5032], ["Ga", 0.5, 0.0, 0.5032], ["Ga", 0.6667, 0.3333, 0.5032], ["Ga", 0.8333, 0.6667, 0.5032], ["Ga", 0.8333, 0.1667, 0.5032], ["N", 0.1667, 0.6667, 0.4891], ["N", 0.3333, 1.0, 0.4891], ["N", 0.1667, 0.1667, 0.4891], ["N", 0.3333, 0.5, 0.4891], ["N", 0.5, 0.8333, 0.4891], ["N", 0.5, 0.3333, 0.4891], ["N", 0.6667, 0.6667, 0.4891], ["N", 0.8333, 1.0, 0.4891], ["N", 0.6667, 0.1667, 0.4891], ["N", 0.8333, 0.5, 0.4891], ["N", 0.0, 0.8333, 0.4891], ["N", 1.0, 0.3333, 0.4891], ["Ga", 0.1667, 0.6667, 0.4461], ["Ga", 0.3333, 1.0, 0.4461], ["Ga", 0.1667, 0.1667, 0.4461], ["Ga", 0.3333, 0.5, 0.4461], ["Ga", 0.5, 0.8333, 0.4461], ["Ga", 0.5, 0.3333, 0.4461], ["Ga", 0.6667, 0.6667, 0.4461], ["Ga", 0.8333, 1.0, 0.4461], ["Ga", 0.6667, 0.1667, 0.4461], ["Ga", 0.8333, 0.5, 0.4461], ["Ga", 0.0, 0.8333, 0.4461], ["Ga", 1.0, 0.3333, 0.4461], ["N", 0.0, 0.5, 0.432], ["N", 0.1667, 0.8333, 0.432], ["N", 0.0, 0.0, 0.432], ["N", 0.1667, 0.3333, 0.432], ["N", 0.3333, 0.6667, 0.432], ["N", 0.3333, 0.1667, 0.432], ["N", 0.5, 0.5, 0.432], ["N", 0.6667, 0.8333, 0.432], ["N", 0.5, 0.0, 0.432], ["N", 0.6667, 0.3333, 0.432], ["N", 0.8333, 0.6667, 0.432], ["N", 0.8333, 0.1667, 0.432], ["Ga", 0.0, 0.5, 0.3889], ["Ga", 0.1667, 0.8333, 0.3889], ["Ga", 0.0, 0.0, 0.3889], ["Ga", 0.1667, 0.3333, 0.3889], ["Ga", 0.3333, 0.6667, 0.3889], ["Ga", 0.3333, 0.1667, 0.3889], ["Ga", 0.5, 0.5, 0.3889], ["Ga", 0.6667, 0.8333, 0.3889], ["Ga", 0.5, 0.0, 0.3889], ["Ga", 0.6667, 0.3333, 0.3889], ["Ga", 0.8333, 0.6667, 0.3889], ["Ga", 0.8333, 0.1667, 0.3889], ["N", 0.1667, 0.6667, 0.3748], ["N", 0.3333, 1.0, 0.3748], ["N", 0.1667, 0.1667, 0.3748], ["N", 0.3333, 0.5, 0.3748], ["N", 0.5, 0.8333, 0.3748], ["N", 0.5, 0.3333, 0.3748], ["N", 0.6667, 0.6667, 0.3748], ["N", 0.8333, 1.0, 0.3748], ["N", 0.6667, 0.1667, 0.3748], ["N", 0.8333, 0.5, 0.3748], ["N", 0.0, 0.8333, 0.3748], ["N", 1.0, 0.3333, 0.3748], ["H", 0.3333, 1.0, 0.3524], ["H", 0.1667, 0.1667, 0.3524], ["H", 0.3333, 0.5, 0.3524], ["H", 0.5, 0.8333, 0.3524], ["H", 0.6667, 0.6667, 0.3524], ["H", 0.6667, 0.1667, 0.3524], ["H", 0.8333, 0.5, 0.3524], ["H", 0.0, 0.8333, 0.3524], ["H", 1.0, 0.3333, 0.3524], ["Ga", 1.0, 0.4975, 0.9991], ["Ga", 0.1618, 0.8291, 0.0014], ["Ga", 0.0036, 0.9985, 0.9977], ["Ga", 0.1692, 0.3381, 0.0011], ["Ga", 0.3331, 0.6714, 0.0015], ["Ga", 0.3307, 0.1667, 0.9992], ["Ga", 0.4984, 0.504, 0.998], ["Ga", 0.6665, 0.8323, 0.9985], ["Ga", 0.5028, 0.0025, 0.0028], ["Ga", 0.6663, 0.332, 0.0001], ["Ga", 0.8291, 0.6673, 0.0003], ["Ga", 0.8337, 0.1668, 0.9999], ["N", 0.1637, 0.6633, 0.0147], ["N", 0.3317, 0.9994, 0.0134], ["N", 0.1649, 0.1676, 0.0136], ["N", 0.3347, 0.504, 0.0145], ["N", 0.5026, 0.8347, 0.0147], ["N", 0.4991, 0.3354, 0.0123], ["N", 0.6634, 0.6666, 0.0141], ["N", 0.8349, 0.9987, 0.012], ["N", 0.6695, 0.1689, 0.0154], ["N", 0.8332, 0.5008, 0.0127], ["N", 0.9964, 0.8328, 0.0149], ["N", 0.9992, 0.3314, 0.0146], ["Ga", 0.1659, 0.6655, 0.0574], ["Ga", 0.3327, 0.0, 0.057], ["Ga", 0.1659, 0.1663, 0.0567], ["Ga", 0.3341, 0.5005, 0.0572], ["Ga", 0.5009, 0.8331, 0.0574], ["Ga", 0.4999, 0.3341, 0.0563], ["Ga", 0.6659, 0.6668, 0.0569], ["Ga", 0.8339, 0.9997, 0.0561], ["Ga", 0.6679, 0.1675, 0.0578], ["Ga", 0.8339, 0.5004, 0.0565], ["Ga", 0.999, 0.8336, 0.0573], ["Ga", 0.0, 0.3331, 0.0572], ["N", 0.0, 0.5, 0.0713], ["N", 0.1667, 0.8333, 0.0713], ["N", 0.0, 0.0, 0.0713], ["N", 0.1667, 0.3333, 0.0713], ["N", 0.3333, 0.6667, 0.0713], ["N", 0.3333, 0.1667, 0.0713], ["N", 0.5, 0.5, 0.0713], ["N", 0.6667, 0.8333, 0.0713], ["N", 0.5, 0.0, 0.0713], ["N", 0.6667, 0.3333, 0.0713], ["N", 0.8333, 0.6667, 0.0713], ["N", 0.8333, 0.1667, 0.0713], ["Ga", 0.0, 0.5, 0.1143], ["Ga", 0.1667, 0.8333, 0.1143], ["Ga", 0.0, 0.0, 0.1143], ["Ga", 0.1667, 0.3333, 0.1143], ["Ga", 0.3333, 0.6667, 0.1143], ["Ga", 0.3333, 0.1667, 0.1143], ["Ga", 0.5, 0.5, 0.1143], ["Ga", 0.6667, 0.8333, 0.1143], ["Ga", 0.5, 0.0, 0.1143], ["Ga", 0.6667, 0.3333, 0.1143], ["Ga", 0.8333, 0.6667, 0.1143], ["Ga", 0.8333, 0.1667, 0.1143], ["N", 0.1667, 0.6667, 0.1284], ["N", 0.3333, 1.0, 0.1284], ["N", 0.1667, 0.1667, 0.1284], ["N", 0.3333, 0.5, 0.1284], ["N", 0.5, 0.8333, 0.1284], ["N", 0.5, 0.3333, 0.1284], ["N", 0.6667, 0.6667, 0.1284], ["N", 0.8333, 1.0, 0.1284], ["N", 0.6667, 0.1667, 0.1284], ["N", 0.8333, 0.5, 0.1284], ["N", 0.0, 0.8333, 0.1284], ["N", 1.0, 0.3333, 0.1284], ["Ga", 0.1667, 0.6667, 0.1715], ["Ga", 0.3333, 1.0, 0.1715], ["Ga", 0.1667, 0.1667, 0.1715], ["Ga", 0.3333, 0.5, 0.1715], ["Ga", 0.5, 0.8333, 0.1715], ["Ga", 0.5, 0.3333, 0.1715], ["Ga", 0.6667, 0.6667, 0.1715], ["Ga", 0.8333, 1.0, 0.1715], ["Ga", 0.6667, 0.1667, 0.1715], ["Ga", 0.8333, 0.5, 0.1715], ["Ga", 0.0, 0.8333, 0.1715], ["Ga", 1.0, 0.3333, 0.1715], ["N", 0.0, 0.5, 0.1856], ["N", 0.1667, 0.8333, 0.1856], ["N", 0.0, 0.0, 0.1856], ["N", 0.1667, 0.3333, 0.1856], ["N", 0.3333, 0.6667, 0.1856], ["N", 0.3333, 0.1667, 0.1856], ["N", 0.5, 0.5, 0.1856], ["N", 0.6667, 0.8333, 0.1856], ["N", 0.5, 0.0, 0.1856], ["N", 0.6667, 0.3333, 0.1856], ["N", 0.8333, 0.6667, 0.1856], ["N", 0.8333, 0.1667, 0.1856], ["Ga", 0.0, 0.5, 0.2287], ["Ga", 0.1667, 0.8333, 0.2287], ["Ga", 0.0, 0.0, 0.2287], ["Ga", 0.1667, 0.3333, 0.2287], ["Ga", 0.3333, 0.6667, 0.2287], ["Ga", 0.3333, 0.1667, 0.2287], ["Ga", 0.5, 0.5, 0.2287], ["Ga", 0.6667, 0.8333, 0.2287], ["Ga", 0.5, 0.0, 0.2287], ["Ga", 0.6667, 0.3333, 0.2287], ["Ga", 0.8333, 0.6667, 0.2287], ["Ga", 0.8333, 0.1667, 0.2287], ["N", 0.1667, 0.6667, 0.2427], ["N", 0.3333, 1.0, 0.2427], ["N", 0.1667, 0.1667, 0.2427], ["N", 0.3333, 0.5, 0.2427], ["N", 0.5, 0.8333, 0.2427], ["N", 0.5, 0.3333, 0.2427], ["N", 0.6667, 0.6667, 0.2427], ["N", 0.8333, 1.0, 0.2427], ["N", 0.6667, 0.1667, 0.2427], ["N", 0.8333, 0.5, 0.2427], ["N", 0.0, 0.8333, 0.2427], ["N", 1.0, 0.3333, 0.2427], ["H", 0.3333, 1.0, 0.2652], ["H", 0.1667, 0.1667, 0.2652], ["H", 0.3333, 0.5, 0.2652], ["H", 0.5, 0.8333, 0.2652], ["H", 0.6667, 0.6667, 0.2652], ["H", 0.6667, 0.1667, 0.2652], ["H", 0.8333, 0.5, 0.2652], ["H", 0.0, 0.8333, 0.2652], ["H", 1.0, 0.3333, 0.2652], ["O", 0.1665, 0.8615, 0.6562], ["O", 0.3878, 0.1853, 0.6527], ["O", 0.6246, 0.1446, 0.8541], ["O", 0.0027, 0.8363, 0.7658], ["O", 0.6588, 0.7163, 0.8785], ["O", 0.1465, 0.9294, 0.8246], ["Ga", 0.3089, 0.3043, 0.7703], ["O", 0.7289, 0.4072, 0.8726], ["O", 0.5532, 0.972, 0.911], ["O", 0.0299, 0.9814, 0.9575], ["Ga", 0.6256, 0.7571, 0.7959], ["O", 0.1676, 0.4817, 0.9129], ["Ga", 0.3308, 0.0818, 0.8225], ["O", 0.974, 0.9893, 0.863], ["O", 0.6363, 0.9348, 0.7978], ["Ga", 0.8553, 0.8347, 0.7442], ["Ga", 0.557, 0.5824, 0.7334], ["O", 0.8581, 0.6943, 0.6573], ["Ga", 0.0032, 0.1368, 0.8417], ["Ga", 0.5042, 0.7028, 0.86], ["Ga", 0.9352, 0.406, 0.748], ["O", 0.4063, 0.804, 0.7175], ["O", 0.8374, 0.2598, 0.9081], ["O", 0.6839, 0.8395, 0.6567], ["O", 0.3402, 0.2507, 0.9049], ["O", 0.9993, 0.4879, 0.6601], ["O", 0.6877, 0.9887, 0.7001], ["O", 0.8429, 0.9936, 0.7498], ["O", 0.9509, 0.7329, 0.8598], ["Ga", 0.1496, 0.871, 0.8658], ["O", 0.4756, 0.3949, 0.8569], ["O", 0.5583, 0.1991, 0.9074], ["O", 0.1666, 0.2997, 0.6574], ["O", 0.4748, 0.6777, 0.9147], ["O", 0.8343, 0.1717, 0.9581], ["O", 0.1278, 0.5316, 0.753], ["Ta", 0.9856, 0.7866, 0.9362], ["Ga", 0.6665, 0.0317, 0.8311], ["Ga", 0.3295, 0.5362, 0.9413], ["O", 0.9757, 0.1472, 0.7016], ["O", 0.3051, 0.1593, 0.9593], ["O", 0.2253, 0.7584, 0.8757], ["Ga", 0.8998, 0.566, 0.8776], ["O", 0.1304, 0.9413, 0.9083], ["Ta", 0.1616, 0.2903, 0.6985], ["O", 0.6323, 0.494, 0.7098], ["O", 0.4713, 0.1554, 0.702], ["O", 0.1851, 0.3699, 0.9605], ["Ga", 0.7519, 0.1023, 0.735], ["Ga", 0.4755, 0.9911, 0.8754], ["O", 0.5092, 0.6181, 0.8231], ["Ga", 0.2923, 0.562, 0.7692], ["Ta", 0.1044, 0.7134, 0.7537], ["Ga", 0.9869, 0.1492, 0.7675], ["O", 0.399, 0.2197, 0.757], ["O", 0.1919, 0.0063, 0.7005], ["Ga", 0.9901, 0.9007, 0.8043], ["O", 0.4511, 0.7325, 0.7735], ["Ga", 0.8373, 0.3245, 0.6755], ["O", 0.993, 0.4505, 0.9598], ["O", 0.3192, 0.5572, 0.86], ["Ga", 0.3247, 0.0822, 0.7314], ["Ta", 0.6572, 0.6871, 0.927], ["O", 0.2294, 0.7395, 0.7843], ["Ga", 0.843, 0.0248, 0.6751], ["Ta", 0.1818, 0.118, 0.9279], ["Ta", 0.6631, 0.1595, 0.9361], ["Ta", 0.5335, 0.3464, 0.8915], ["Ga", 0.4961, 0.8361, 0.9407], ["O", 0.3894, 0.4809, 0.7499], ["O", 0.1114, 0.7841, 0.963], ["O", 0.4661, 0.9607, 0.6598], ["O", 0.328, 0.6783, 0.6616], ["O", 0.3397, 0.694, 0.9605], ["O", 0.3517, 0.3199, 0.6993], ["O", 0.8641, 0.8072, 0.7047], ["O", 0.9775, 0.988, 0.6565], ["O", 0.5358, 0.0044, 0.9627], ["O", 0.149, 0.2362, 0.7459], ["Ga", 0.3331, 0.0171, 0.6734], ["O", 0.4912, 0.538, 0.9582], ["O", 0.8311, 0.1721, 0.6553], ["O", 0.34, 0.0338, 0.863], ["O", 0.9188, 0.5586, 0.7583], ["O", 0.2901, 0.9207, 0.7496], ["O", 0.8402, 0.8111, 0.9139], ["O", 0.1665, 0.2917, 0.8519], ["O", 0.5562, 0.4985, 0.6561], ["O", 0.96, 0.6346, 0.9144], ["O", 0.6519, 0.8243, 0.9565], ["O", 0.0222, 0.0877, 0.8022], ["Ta", 0.3352, 0.4115, 0.8344], ["O", 0.6618, 0.2921, 0.9602], ["Ga", 0.1595, 0.6011, 0.6849], ["Ga", 0.8328, 0.8112, 0.8605], ["O", 0.8286, 0.2973, 0.7151], ["O", 0.3343, 0.2485, 0.8119], ["O", 0.5772, 0.0397, 0.7502], ["O", 0.1653, 0.4559, 0.703], ["O", 0.1139, 0.6977, 0.7115], ["Ga", 0.7032, 0.6756, 0.6779], ["Ga", 0.1747, 0.5742, 0.8772], ["Ga", 0.8086, 0.283, 0.8671], ["O", 0.4375, 0.0164, 0.805], ["O", 0.8797, 0.2353, 0.7654], ["O", 0.6201, 0.5038, 0.9145], ["O", 0.2546, 0.4199, 0.7968], ["O", 0.8065, 0.6825, 0.9596], ["O", 0.9869, 0.4669, 0.8647], ["Ga", 0.0211, 0.8675, 0.679], ["O", 0.8043, 0.8073, 0.8178], ["O", 0.0609, 0.1895, 0.9205], ["Ta", 0.0104, 0.3285, 0.9343], ["O", 0.5628, 0.6877, 0.7003], ["Ta", 0.5088, 0.8287, 0.6864], ["Ta", 0.4363, 0.9064, 0.7735], ["Ta", 0.5177, 0.3366, 0.6849], ["O", 0.8536, 0.1673, 0.8423], ["O", 0.5294, 0.8773, 0.8543], ["O", 0.6847, 0.7024, 0.7607], ["O", 0.6831, 0.3347, 0.6603]]}, "structure_after_r2scan": {"lattice_angstrom": [[9.567, 5.524, 0.0], [-9.567, 5.524, 0.0], [0.0, 0.0, 45.434]], "sites_fractional": [["Ga", 0.0014, 0.4995, 0.6187], ["Ga", 0.1662, 0.8352, 0.6163], ["Ga", 0.0004, 0.9992, 0.6168], ["Ga", 0.1677, 0.3293, 0.6187], ["Ga", 0.3331, 0.6664, 0.6201], ["Ga", 0.3385, 0.1701, 0.6146], ["Ga", 0.5062, 0.5003, 0.6176], ["Ga", 0.671, 0.8339, 0.6163], ["Ga", 0.4984, 0.9963, 0.619], ["Ga", 0.6666, 0.3333, 0.6187], ["Ga", 0.8375, 0.6684, 0.6177], ["Ga", 0.8341, 0.1681, 0.6154], ["N", 0.1676, 0.6662, 0.6047], ["N", 0.3359, 0.999, 0.6029], ["N", 0.1681, 0.1651, 0.603], ["N", 0.3359, 0.5005, 0.6056], ["N", 0.5, 0.8308, 0.6045], ["N", 0.506, 0.3369, 0.6021], ["N", 0.6703, 0.6676, 0.603], ["N", 0.835, 0.002, 0.6025], ["N", 0.6632, 0.1648, 0.6041], ["N", 0.8351, 0.499, 0.6044], ["N", 0.0007, 0.8338, 0.6023], ["N", 0.0041, 0.3354, 0.6036], ["Ga", 0.1668, 0.6662, 0.5611], ["Ga", 0.3341, 0.9997, 0.5602], ["Ga", 0.1665, 0.1665, 0.5603], ["Ga", 0.3338, 0.5003, 0.5615], ["Ga", 0.4996, 0.833, 0.561], ["Ga", 0.5017, 0.3345, 0.5599], ["Ga", 0.6673, 0.6666, 0.5604], ["Ga", 0.8337, 0.0002, 0.56], ["Ga", 0.6651, 0.1663, 0.5608], ["Ga", 0.8335, 0.4998, 0.5611], ["Ga", 0.9998, 0.8333, 0.56], ["Ga", 0.0012, 0.3342, 0.5606], ["N", 0.0, 0.5, 0.5463], ["N", 0.1667, 0.8333, 0.5463], ["N", 0.0, 0.0, 0.5463], ["N", 0.1667, 0.3333, 0.5463], ["N", 0.3333, 0.6667, 0.5463], ["N", 0.3333, 0.1667, 0.5463], ["N", 0.5, 0.5, 0.5463], ["N", 0.6667, 0.8333, 0.5463], ["N", 0.5, 0.0, 0.5463], ["N", 0.6667, 0.3333, 0.5463], ["N", 0.8333, 0.6667, 0.5463], ["N", 0.8333, 0.1667, 0.5463], ["Ga", 0.0, 0.5, 0.5032], ["Ga", 0.1667, 0.8333, 0.5032], ["Ga", 0.0, 0.0, 0.5032], ["Ga", 0.1667, 0.3333, 0.5032], ["Ga", 0.3333, 0.6667, 0.5032], ["Ga", 0.3333, 0.1667, 0.5032], ["Ga", 0.5, 0.5, 0.5032], ["Ga", 0.6667, 0.8333, 0.5032], ["Ga", 0.5, 0.0, 0.5032], ["Ga", 0.6667, 0.3333, 0.5032], ["Ga", 0.8333, 0.6667, 0.5032], ["Ga", 0.8333, 0.1667, 0.5032], ["N", 0.1667, 0.6667, 0.4891], ["N", 0.3333, 1.0, 0.4891], ["N", 0.1667, 0.1667, 0.4891], ["N", 0.3333, 0.5, 0.4891], ["N", 0.5, 0.8333, 0.4891], ["N", 0.5, 0.3333, 0.4891], ["N", 0.6667, 0.6667, 0.4891], ["N", 0.8333, 1.0, 0.4891], ["N", 0.6667, 0.1667, 0.4891], ["N", 0.8333, 0.5, 0.4891], ["N", 0.0, 0.8333, 0.4891], ["N", 1.0, 0.3333, 0.4891], ["Ga", 0.1667, 0.6667, 0.4461], ["Ga", 0.3333, 1.0, 0.4461], ["Ga", 0.1667, 0.1667, 0.4461], ["Ga", 0.3333, 0.5, 0.4461], ["Ga", 0.5, 0.8333, 0.4461], ["Ga", 0.5, 0.3333, 0.4461], ["Ga", 0.6667, 0.6667, 0.4461], ["Ga", 0.8333, 1.0, 0.4461], ["Ga", 0.6667, 0.1667, 0.4461], ["Ga", 0.8333, 0.5, 0.4461], ["Ga", 0.0, 0.8333, 0.4461], ["Ga", 1.0, 0.3333, 0.4461], ["N", 0.0, 0.5, 0.432], ["N", 0.1667, 0.8333, 0.432], ["N", 0.0, 0.0, 0.432], ["N", 0.1667, 0.3333, 0.432], ["N", 0.3333, 0.6667, 0.432], ["N", 0.3333, 0.1667, 0.432], ["N", 0.5, 0.5, 0.432], ["N", 0.6667, 0.8333, 0.432], ["N", 0.5, 0.0, 0.432], ["N", 0.6667, 0.3333, 0.432], ["N", 0.8333, 0.6667, 0.432], ["N", 0.8333, 0.1667, 0.432], ["Ga", 0.0, 0.5, 0.3889], ["Ga", 0.1667, 0.8333, 0.3889], ["Ga", 0.0, 0.0, 0.3889], ["Ga", 0.1667, 0.3333, 0.3889], ["Ga", 0.3333, 0.6667, 0.3889], ["Ga", 0.3333, 0.1667, 0.3889], ["Ga", 0.5, 0.5, 0.3889], ["Ga", 0.6667, 0.8333, 0.3889], ["Ga", 0.5, 0.0, 0.3889], ["Ga", 0.6667, 0.3333, 0.3889], ["Ga", 0.8333, 0.6667, 0.3889], ["Ga", 0.8333, 0.1667, 0.3889], ["N", 0.1667, 0.6667, 0.3748], ["N", 0.3333, 1.0, 0.3748], ["N", 0.1667, 0.1667, 0.3748], ["N", 0.3333, 0.5, 0.3748], ["N", 0.5, 0.8333, 0.3748], ["N", 0.5, 0.3333, 0.3748], ["N", 0.6667, 0.6667, 0.3748], ["N", 0.8333, 1.0, 0.3748], ["N", 0.6667, 0.1667, 0.3748], ["N", 0.8333, 0.5, 0.3748], ["N", 0.0, 0.8333, 0.3748], ["N", 1.0, 0.3333, 0.3748], ["H", 0.3333, 1.0, 0.3524], ["H", 0.1667, 0.1667, 0.3524], ["H", 0.3333, 0.5, 0.3524], ["H", 0.5, 0.8333, 0.3524], ["H", 0.6667, 0.6667, 0.3524], ["H", 0.6667, 0.1667, 0.3524], ["H", 0.8333, 0.5, 0.3524], ["H", 0.0, 0.8333, 0.3524], ["H", 1.0, 0.3333, 0.3524], ["Ga", 0.9988, 0.4976, 0.9993], ["Ga", 0.1609, 0.8289, 0.0012], ["Ga", 0.0026, 0.9983, 0.9978], ["Ga", 0.1682, 0.3386, 0.0014], ["Ga", 0.3326, 0.6715, 0.0016], ["Ga", 0.3292, 0.1668, 0.9993], ["Ga", 0.4972, 0.5044, 0.998], ["Ga", 0.6654, 0.8325, 0.9984], ["Ga", 0.5021, 0.0027, 0.0028], ["Ga", 0.6652, 0.332, 0.0001], ["Ga", 0.8281, 0.6676, 0.0002], ["Ga", 0.8328, 0.167, 0.9999], ["N", 0.1631, 0.6635, 0.0148], ["N", 0.3308, 0.9994, 0.0134], ["N", 0.1637, 0.1678, 0.0138], ["N", 0.3343, 0.5044, 0.0147], ["N", 0.5023, 0.8352, 0.0148], ["N", 0.4981, 0.3356, 0.0124], ["N", 0.6627, 0.6671, 0.014], ["N", 0.834, 0.9988, 0.012], ["N", 0.669, 0.1691, 0.0154], ["N", 0.8321, 0.501, 0.0128], ["N", 0.9957, 0.8327, 0.0149], ["N", 0.9979, 0.3314, 0.0147], ["Ga", 0.1659, 0.6657, 0.0574], ["Ga", 0.3326, 0.0, 0.057], ["Ga", 0.1655, 0.1663, 0.0567], ["Ga", 0.334, 0.5006, 0.0573], ["Ga", 0.5009, 0.8332, 0.0574], ["Ga", 0.4997, 0.3342, 0.0562], ["Ga", 0.6658, 0.6667, 0.0568], ["Ga", 0.8338, 0.9996, 0.056], ["Ga", 0.6679, 0.1675, 0.0577], ["Ga", 0.8336, 0.5005, 0.0565], ["Ga", 0.9989, 0.8335, 0.0572], ["Ga", 0.9997, 0.333, 0.0572], ["N", 0.0, 0.5, 0.0713], ["N", 0.1667, 0.8333, 0.0713], ["N", 0.0, 0.0, 0.0713], ["N", 0.1667, 0.3333, 0.0713], ["N", 0.3333, 0.6667, 0.0713], ["N", 0.3333, 0.1667, 0.0713], ["N", 0.5, 0.5, 0.0713], ["N", 0.6667, 0.8333, 0.0713], ["N", 0.5, 0.0, 0.0713], ["N", 0.6667, 0.3333, 0.0713], ["N", 0.8333, 0.6667, 0.0713], ["N", 0.8333, 0.1667, 0.0713], ["Ga", 0.0, 0.5, 0.1143], ["Ga", 0.1667, 0.8333, 0.1143], ["Ga", 0.0, 0.0, 0.1143], ["Ga", 0.1667, 0.3333, 0.1143], ["Ga", 0.3333, 0.6667, 0.1143], ["Ga", 0.3333, 0.1667, 0.1143], ["Ga", 0.5, 0.5, 0.1143], ["Ga", 0.6667, 0.8333, 0.1143], ["Ga", 0.5, 0.0, 0.1143], ["Ga", 0.6667, 0.3333, 0.1143], ["Ga", 0.8333, 0.6667, 0.1143], ["Ga", 0.8333, 0.1667, 0.1143], ["N", 0.1667, 0.6667, 0.1284], ["N", 0.3333, 1.0, 0.1284], ["N", 0.1667, 0.1667, 0.1284], ["N", 0.3333, 0.5, 0.1284], ["N", 0.5, 0.8333, 0.1284], ["N", 0.5, 0.3333, 0.1284], ["N", 0.6667, 0.6667, 0.1284], ["N", 0.8333, 1.0, 0.1284], ["N", 0.6667, 0.1667, 0.1284], ["N", 0.8333, 0.5, 0.1284], ["N", 0.0, 0.8333, 0.1284], ["N", 1.0, 0.3333, 0.1284], ["Ga", 0.1667, 0.6667, 0.1715], ["Ga", 0.3333, 1.0, 0.1715], ["Ga", 0.1667, 0.1667, 0.1715], ["Ga", 0.3333, 0.5, 0.1715], ["Ga", 0.5, 0.8333, 0.1715], ["Ga", 0.5, 0.3333, 0.1715], ["Ga", 0.6667, 0.6667, 0.1715], ["Ga", 0.8333, 1.0, 0.1715], ["Ga", 0.6667, 0.1667, 0.1715], ["Ga", 0.8333, 0.5, 0.1715], ["Ga", 0.0, 0.8333, 0.1715], ["Ga", 1.0, 0.3333, 0.1715], ["N", 0.0, 0.5, 0.1856], ["N", 0.1667, 0.8333, 0.1856], ["N", 0.0, 0.0, 0.1856], ["N", 0.1667, 0.3333, 0.1856], ["N", 0.3333, 0.6667, 0.1856], ["N", 0.3333, 0.1667, 0.1856], ["N", 0.5, 0.5, 0.1856], ["N", 0.6667, 0.8333, 0.1856], ["N", 0.5, 0.0, 0.1856], ["N", 0.6667, 0.3333, 0.1856], ["N", 0.8333, 0.6667, 0.1856], ["N", 0.8333, 0.1667, 0.1856], ["Ga", 0.0, 0.5, 0.2287], ["Ga", 0.1667, 0.8333, 0.2287], ["Ga", 0.0, 0.0, 0.2287], ["Ga", 0.1667, 0.3333, 0.2287], ["Ga", 0.3333, 0.6667, 0.2287], ["Ga", 0.3333, 0.1667, 0.2287], ["Ga", 0.5, 0.5, 0.2287], ["Ga", 0.6667, 0.8333, 0.2287], ["Ga", 0.5, 0.0, 0.2287], ["Ga", 0.6667, 0.3333, 0.2287], ["Ga", 0.8333, 0.6667, 0.2287], ["Ga", 0.8333, 0.1667, 0.2287], ["N", 0.1667, 0.6667, 0.2427], ["N", 0.3333, 1.0, 0.2427], ["N", 0.1667, 0.1667, 0.2427], ["N", 0.3333, 0.5, 0.2427], ["N", 0.5, 0.8333, 0.2427], ["N", 0.5, 0.3333, 0.2427], ["N", 0.6667, 0.6667, 0.2427], ["N", 0.8333, 1.0, 0.2427], ["N", 0.6667, 0.1667, 0.2427], ["N", 0.8333, 0.5, 0.2427], ["N", 0.0, 0.8333, 0.2427], ["N", 1.0, 0.3333, 0.2427], ["H", 0.3333, 1.0, 0.2652], ["H", 0.1667, 0.1667, 0.2652], ["H", 0.3333, 0.5, 0.2652], ["H", 0.5, 0.8333, 0.2652], ["H", 0.6667, 0.6667, 0.2652], ["H", 0.6667, 0.1667, 0.2652], ["H", 0.8333, 0.5, 0.2652], ["H", 0.0, 0.8333, 0.2652], ["H", 1.0, 0.3333, 0.2652], ["O", 0.1652, 0.8602, 0.6565], ["O", 0.3856, 0.1842, 0.6534], ["O", 0.6261, 0.1514, 0.8538], ["O", 0.0009, 0.8361, 0.7667], ["O", 0.6551, 0.7212, 0.8794], ["O", 0.1451, 0.9359, 0.8256], ["Ga", 0.3077, 0.3032, 0.7713], ["O", 0.7267, 0.4113, 0.8732], ["O", 0.5545, 0.9751, 0.9112], ["O", 0.0268, 0.9809, 0.9575], ["Ga", 0.626, 0.7599, 0.7965], ["O", 0.1641, 0.4855, 0.9129], ["Ga", 0.3306, 0.0857, 0.8225], ["O", 0.9685, 0.9992, 0.8652], ["O", 0.6348, 0.9358, 0.7983], ["Ga", 0.854, 0.8344, 0.7447], ["Ga", 0.5571, 0.5811, 0.7341], ["O", 0.8557, 0.6922, 0.6578], ["Ga", 0.0033, 0.1426, 0.8419], ["Ga", 0.5017, 0.7085, 0.86], ["Ga", 0.9327, 0.4056, 0.7479], ["O", 0.4053, 0.8019, 0.7178], ["O", 0.8367, 0.2651, 0.9081], ["O", 0.6813, 0.8371, 0.6572], ["O", 0.3394, 0.2512, 0.9057], ["O", 0.9986, 0.4857, 0.6604], ["O", 0.6863, 0.9866, 0.7009], ["O", 0.8421, 0.9931, 0.7507], ["O", 0.9502, 0.7408, 0.8606], ["Ga", 0.1513, 0.8755, 0.8661], ["O", 0.4726, 0.3996, 0.8579], ["O", 0.5558, 0.1983, 0.9072], ["O", 0.1678, 0.3019, 0.6581], ["O", 0.4705, 0.6788, 0.9149], ["O", 0.8328, 0.1735, 0.9582], ["O", 0.1252, 0.5322, 0.7542], ["Ta", 0.9839, 0.7851, 0.9359], ["Ga", 0.6681, 0.037, 0.8311], ["Ga", 0.3261, 0.538, 0.9413], ["O", 0.9759, 0.1458, 0.7021], ["O", 0.3005, 0.1599, 0.9597], ["O", 0.2222, 0.7608, 0.8765], ["Ga", 0.8974, 0.5713, 0.8769], ["O", 0.1285, 0.9413, 0.9084], ["Ta", 0.161, 0.2898, 0.6991], ["O", 0.6311, 0.4923, 0.7103], ["O", 0.4696, 0.1546, 0.7027], ["O", 0.1817, 0.3766, 0.9612], ["Ga", 0.749, 0.1003, 0.7358], ["Ga", 0.4801, 0.0013, 0.8757], ["O", 0.5083, 0.6219, 0.8238], ["Ga", 0.2908, 0.5609, 0.7695], ["Ta", 0.1012, 0.7126, 0.7541], ["Ga", 0.9866, 0.1505, 0.7678], ["O", 0.3915, 0.2105, 0.7589], ["O", 0.1892, 0.0043, 0.7009], ["Ga", 0.9877, 0.9022, 0.805], ["O", 0.4467, 0.7327, 0.7746], ["Ga", 0.8359, 0.3225, 0.6758], ["O", 0.9877, 0.4519, 0.9601], ["O", 0.3166, 0.5627, 0.8601], ["Ga", 0.322, 0.0806, 0.7317], ["Ta", 0.6534, 0.6884, 0.9266], ["O", 0.2234, 0.741, 0.7852], ["Ga", 0.8421, 0.0227, 0.6759], ["Ta", 0.1784, 0.1181, 0.928], ["Ta", 0.6628, 0.1611, 0.936], ["Ta", 0.5324, 0.3483, 0.8917], ["Ga", 0.4937, 0.8378, 0.9406], ["O", 0.3911, 0.4806, 0.7514], ["O", 0.1103, 0.7849, 0.963], ["O", 0.4653, 0.9602, 0.6602], ["O", 0.3273, 0.6768, 0.662], ["O", 0.339, 0.696, 0.9608], ["O", 0.351, 0.3177, 0.7005], ["O", 0.8621, 0.8061, 0.7053], ["O", 0.9757, 0.9856, 0.6571], ["O", 0.5351, 0.0055, 0.9628], ["O", 0.1491, 0.2378, 0.7465], ["Ga", 0.3311, 0.0154, 0.6738], ["O", 0.4879, 0.5399, 0.9583], ["O", 0.83, 0.1697, 0.6559], ["O", 0.3415, 0.0388, 0.8632], ["O", 0.9154, 0.5576, 0.758], ["O", 0.2883, 0.9181, 0.7493], ["O", 0.8387, 0.8102, 0.9137], ["O", 0.1652, 0.2974, 0.853], ["O", 0.553, 0.4966, 0.6567], ["O", 0.956, 0.6319, 0.9144], ["O", 0.6497, 0.8249, 0.9566], ["O", 0.0213, 0.09, 0.8028], ["Ta", 0.333, 0.4164, 0.8349], ["O", 0.6589, 0.2917, 0.9604], ["Ga", 0.1586, 0.5996, 0.6852], ["Ga", 0.8325, 0.8195, 0.8622], ["O", 0.8252, 0.2957, 0.7153], ["O", 0.3339, 0.253, 0.8128], ["O", 0.5749, 0.0399, 0.7507], ["O", 0.1634, 0.4549, 0.7041], ["O", 0.1127, 0.6961, 0.7117], ["Ga", 0.7005, 0.6726, 0.6784], ["Ga", 0.1711, 0.5774, 0.8771], ["Ga", 0.8094, 0.2899, 0.8664], ["O", 0.434, 0.0155, 0.8055], ["O", 0.8786, 0.2355, 0.7655], ["O", 0.6161, 0.504, 0.9152], ["O", 0.2504, 0.4203, 0.7974], ["O", 0.8063, 0.6835, 0.9597], ["O", 0.9846, 0.4721, 0.8642], ["Ga", 0.0187, 0.8641, 0.6794], ["O", 0.8034, 0.8121, 0.8191], ["O", 0.0601, 0.1938, 0.9219], ["Ta", 0.0079, 0.3327, 0.9342], ["O", 0.5607, 0.6857, 0.7011], ["Ta", 0.5077, 0.8273, 0.6868], ["Ta", 0.4328, 0.9059, 0.7739], ["Ta", 0.5167, 0.3347, 0.6853], ["O", 0.855, 0.1751, 0.8418], ["O", 0.532, 0.8849, 0.8549], ["O", 0.6836, 0.7028, 0.7615], ["O", 0.682, 0.3334, 0.6605]]}, "definitions": "The barrier for holes is the channel's valence edge less the insulator's, and that for electrons is the insulator's conduction edge less the channel's. By our own rule, the glass's valence edge passes over one filled level for every 20 anions, which in oxides usually puts it 0.2 to 0.7 eV under the highest, and with nitrogen can put it further. Its conduction edge passes over up to as many empty levels that are spread over fewer than ten atoms.", "notes_on_the_results": {"known_limit": "Against 12 measured cases on GaN and SiC, ten of this method's conduction edges were within about 0.8 eV, as often high as low. MgO's was about 3 eV too low, and that of an oxide of Al and Ti 1.5 eV too high. So a change in the barrier for electrons between insulators was no better than predicting none. "}, "run_times": ["r²SCAN and HSE06 on the channel's crystal (4 atoms): 11 s on 16 vCPUs (Intel Xeon).", "melt, quench and vibrations of the glass with PET-MAD, 6 runs (112 atoms): 1,640 to 2,777 s each on 4 vCPUs (AMD EPYC).", "r²SCAN relaxation of the glass in the DFT code, 6 runs (112 atoms): 153 to 510 s each on 16 vCPUs (AMD EPYC, Intel Xeon).", "levels of the glass in the DFT code, once with HSE06 and twice with dielectric-dependent PBE0, 6 runs (112 atoms): 334 to 880 s each on 16 vCPUs (AMD EPYC, Intel Xeon).", "melt and quench of the insulator on the channel with PET-MAD, 10 runs (289 atoms): 1,078 to 2,201 s each on 16 vCPUs (AMD EPYC).", "r²SCAN relaxation of the stack in the DFT code, 10 runs (379 atoms): 323 to 962 s each on 16 vCPUs (AMD EPYC, Intel Xeon)."]}